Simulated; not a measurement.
{"formula": "Zr2Pt4Al3", "space_group": "Cmce", "property": "orbital make-up of the electronic states", "method": {"name": "r²SCAN, with Löwdin's projections of the states", "program": "our DFT code", "known_error": "In our tests on 61 crystals, our DFT code and VASP agreed within 0.05 eV on a centre and 1 point on a share nine times in ten, but another choice of orbitals often changes a share by 10 to 60% of itself, and typically moves a centre by 0.1 eV, or by 0.3 for an early metal's d and 0.7 for a metal's p."}, "notes": ["Our DFT code projects the states on free atoms' orbitals, made orthogonal by Löwdin's method, and our own script averages over energy, so counts and shares are approximate.", "A shell's centre is the mean energy of the middle 80% of its filled states, over all its element's atoms, and its marks are the means around their 10% and 90% points. Its count includes its share of the bonds, so a formally empty shell has one too.", "Energies are from the Fermi level, and states are counted down to −12 eV, or −17 for Zr 4d and Al 3p. A shell may have gaps between its marks, so its centre is a mean and needn't be a level. Weight in a distant band can pull a mark far out, and the centre too.", "Densities of states are of both spins, and are converged to about 5%, except beside narrow peaks and in dips. Those at the Fermi level are averaged over about 0.1 eV, so beside a steep edge they take in its tail.", "The rest of the states lies in shells that aren't named, such as most elements' outer s, or in no orbital, as between the atoms. Most metals' empty p shells aren't projected on, so their neighbours' counts and shares take in part of that weight.", "These states are calculated without spin–orbit coupling, which would split Pt 5d."], "values": {"filled_shells": {"Zr 4d": {"electrons_per_atom": 2.9, "centre_eV": -2.63, "lower_mark_eV": -6.1, "upper_mark_eV": -0.3}, "Pt 5d": {"electrons_per_atom": 9.0, "centre_eV": -4.18, "lower_mark_eV": -5.9, "upper_mark_eV": -2.3}, "Al 3p": {"electrons_per_atom": 2.3, "centre_eV": -4.08, "lower_mark_eV": -7.6, "upper_mark_eV": -0.8}}, "states_at_the_fermi_level_per_eV_per_atom": 0.5, "mean_states_per_eV_per_atom_in_ranges_from_the_fermi_level": {"−1.5 to 0 eV": 0.47, "−0.3 to 0 eV": 0.48, "0 to 0.3 eV": 0.52, "0 to 1.5 eV": 0.57}, "shares_at_the_fermi_level_percent": {"Zr 4d": 47, "Pt 5d": 23, "Al 3p": 20, "the rest": 10}, "states_at_the_fermi_level_per_eV_per_atom_of_its_element": {"Zr 4d": 1.04, "Pt 5d": 0.26, "Al 3p": 0.3}}, "structure": {"cell": {"a": 5.412, "b": 14.763, "c": 7.481}, "sites": [["Zr", "8f", 0, 0.1024, 0.4071], ["Pt", "8e", 0.25, 0.4414, 0.25], ["Pt", "8f", 0, 0.1806, 0.0263], ["Al", "4a", 0, 0, 0], ["Al", "8e", 0.25, 0.2688, 0.25]], "relaxed_in": "r²SCAN", "starting_structure": "a calculated one from the Alexandria database"}, "ground_state": {"method": "r²SCAN", "program": "our DFT code", "energy_above_hull_meV_per_atom": 57, "magnetic_order": "none"}, "notes_on_the_results": {"notes": ["Within 1.5 eV of the Fermi level the density of states, per eV and atom and averaged over about 0.1 eV, is highest (0.71) at +0.95 eV. Within 1.5 eV of the Fermi level it is lowest (0.30) at the lower end of that range."]}, "run_times": {"this_property": ["Our DFT code, r²SCAN single point with density of states (18 atoms, 245 k-points, 1,521-point k-mesh for the density of states): 63 s on 16 vCPUs (AMD EPYC)."]}}